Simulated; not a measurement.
{"formula": "Sc5CP2", "space_group": "Pbam", "property": "orbital make-up of the electronic states", "method": {"name": "r²SCAN, with Löwdin's projections of the states", "program": "our DFT code", "known_error": "In our tests on 61 crystals, our DFT code and VASP agreed within 0.05 eV on a centre and 1 point on a share nine times in ten, but another choice of orbitals often changes a share by 10 to 60% of itself, and typically moves a centre by 0.1 eV, or by 0.3 for an early metal's d and 0.7 for a metal's p."}, "notes": ["Our DFT code projects the states on free atoms' orbitals, made orthogonal by Löwdin's method, and our own script averages over energy, so counts and shares are approximate.", "A shell's centre is the mean energy of the middle 80% of its filled states, over all its element's atoms, and its marks are the means around their 10% and 90% points. Its count includes its share of the bonds, so a formally empty shell has one too.", "Energies are from the Fermi level, and states are counted down to −17 eV. A shell may have gaps between its marks, so its centre is a mean and needn't be a level. Weight in a distant band can pull a mark far out, and the centre too.", "Densities of states are of both spins, and are converged to about 5%, except beside narrow peaks and in dips. Those at the Fermi level are averaged over about 0.1 eV, so beside a steep edge they take in its tail.", "The rest of the states lies in shells that aren't named, such as most elements' outer s, or in no orbital, as between the atoms. Most metals' empty p shells aren't projected on, so their neighbours' counts and shares take in part of that weight.", "The d shell of Sc is wide enough to take in part of the neighbours' states, so its weight in the filled states and at the Fermi level can be too high."], "values": {"filled_shells": {"Sc 3d": {"electrons_per_atom": 1.9, "centre_eV": -2.09, "lower_mark_eV": null, "upper_mark_eV": -0.2}, "C 2p": {"electrons_per_atom": 3.4, "centre_eV": -2.66, "lower_mark_eV": -3.9, "upper_mark_eV": -2.2}, "P 3p": {"electrons_per_atom": 4.1, "centre_eV": -3.74, "lower_mark_eV": -5.1, "upper_mark_eV": -2.5}}, "states_at_the_fermi_level_per_eV_per_atom": 0.58, "mean_states_per_eV_per_atom_in_ranges_from_the_fermi_level": {"−1.5 to 0 eV": 0.42, "−0.3 to 0 eV": 0.69, "0 to 0.3 eV": 0.72, "0 to 1.5 eV": 0.72}, "shares_at_the_fermi_level_percent": {"Sc 3d": 83, "C 2p": 2, "P 3p": 2, "the rest": 13}, "states_at_the_fermi_level_per_eV_per_atom_of_its_element": {"Sc 3d": 0.77, "C 2p": 0.092, "P 3p": 0.044}}, "structure": {"cell": {"a": 7.172, "b": 10.354, "c": 3.682}, "sites": [["Sc", "2a", 0, 0, 0], ["Sc", "4g", 0.1299, 0.3049, 0], ["Sc", "4h", 0.1816, 0.5634, 0.5], ["C", "2c", 0, 0.5, 0], ["P", "4h", 0.0833, 0.826, 0.5]], "relaxed_in": "r²SCAN", "starting_structure": "a calculated one from the Alexandria database"}, "ground_state": {"method": "r²SCAN", "program": "our DFT code", "energy_above_hull_meV_per_atom": 24, "magnetic_order": "none"}, "notes_on_the_results": {"notes": ["Part of Sc 3d lies far down, among the s bands, which pull its lower mark down to −6.7 eV, so that isn't given as a value.", "Within 1.5 eV of the Fermi level the density of states, per eV and atom and averaged over about 0.1 eV, is highest (1.02) at −0.35 eV. Unaveraged, it is under 0.002, as in a gap or a very light band, from about −1.44 to −1.19 eV."]}, "run_times": {"this_property": ["Our DFT code, r²SCAN single point with density of states (16 atoms, 200 k-points, 1,134-point k-mesh for the density of states): 40 s on 16 vCPUs (AMD EPYC)."]}}